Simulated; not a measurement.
{"material": "A free film of non-polar orthorhombic (Pbcn) Hf0.5Zr0.5O2 with (111) faces, 8 layers of cations thick, at its crystal's own lattice, bare", "series": ["A free film of Hf0.5Zr0.5O2 with faces that come from the fluorite cube's {111}, 8 layers of cations thick, at its crystal's own lattice, bare. What changes is the phase and its face.", "A free film of non-polar orthorhombic (Pbcn) Hf0.5Zr0.5O2 with (111) faces, at its crystal's own lattice, bare. What changes is the thickness.", "A free film of a compound in the phase non-polar orthorhombic (Pbcn) with (111) faces, 8 layers of cations thick, at its crystal's own lattice, bare. What changes is the compound."], "method": "Plane-wave PAW DFT in VASP 6.6.1, with static nuclei and a 600 eV cutoff, on a neutral periodic film of Hf16Zr16O64 with 14 Å of vacuum and a dipole correction. It was cut from the crystal's r²SCAN+rVV10 structure (indexed on a cell of 4.949, 5.694 and 5.209 Å at 90.0°, 90.0° and 90.0°), with a face of 7.185 × 7.545 Å at 116.9°. Hf and Zr fill alternate planes, which cross the film. Energies are on a 1×2 k-mesh that is shifted off Γ. Levels are on a 2×2 one with Γ, which can miss a band's edge, and so are HSE06's energies, as differences from r²SCAN+rVV10's. One-shot HSE06 is HSE06's energy and levels on r²SCAN+rVV10's orbitals, without self-consistency. There is no vibrational energy, substrate or electrode. The learned potential PET-MAD, with an electrostatic term of ours, relaxed 544 arrangements of a face on 1 cut between the layers of cations, with the inside held, and then 31 whole films. It also relaxed 14 starts made from the forms that like films take at another thickness or strain, in a smaller cell or in a like compound, or from its own with Hf and Zr exchanged. With steps from PET-MAD, r²SCAN+rVV10 relaxed 6 structures, and this is the lowest that keeps the phase. The others ended -3.00, -3.00, -3.00, -3.00 and -3.00 eV from it. No larger cell was searched, and no other phase unless this film or a like one fell into it. Every atom was free, with no symmetry. The other functionals' values are single points on that structure and on its crystal's. By our own marks, a film keeps its phase if at most a twentieth of its middle layers' bonds break, as few are new, and as vectors they lie within 0.35 Å of the crystal's on average. A bond that moves by over 1.2 Å counts as broken.", "known_errors": ["r²SCAN+rVV10's bare surface energies, as means over Wulff shapes, against 17 measured on oxides, nearly all by calorimetry on powders: 28% off on average (our mark is 25%), and 7 are too large in size; the changes between them are 79% off (mark 50%), and 37 of 49 go the right way. This missed our marks. The measurements disagree too: monoclinic ZrO2 has 3.45 J/m² by its heat of solution (Radha et al., 2009), and 1.93 by that of adsorbing water (Drazin and Castro, 2015).", "r²SCAN+rVV10's shifts of the outer atoms, against 18 from diffraction on TiO2, Al2O3, MgO and ZnO: 64% off on average (our mark is 40%), and 12 are too large in size; 16 of 18 have the right sign. This missed our marks.", "The crystals' ionisation energies in HSE06, one-shot or self-consistent, against 9 from photoemission on oxides and GaN: 7% off on average (our mark is 10%), and 3 are too large in size; the changes between them are 71% off (mark 50%), and 24 of 27 go the right way. This missed our marks.", "A search with twice the effort, from another seed, found a lower form, by over 0.02 J/m², in 0 of 40 bare films that keep their phase. The largest gain was 0.00 J/m², or 0% of their mean surface energy.", "The records give the forms so found, but a film with no such start may have missed as much.", "In PBEsol, Quantum ESPRESSO's energies for each area differ from VASP's by 1.1% on average, in 82 of our bare films.", "On average over the 306 of our bare Hf0.5Zr0.5O2 films that had both, one-shot HSE06 differs from self-consistent HSE06 by 0.2% in the energy for each area, +0.05 eV (+0.6%) in the ionisation energy and +0.13 eV (+2.4%) in the gap."], "doubts": ["Some of these results are doubtful; see the notes after them."], "thickness_at_the_crystal's_density_nm": 2.43, "r²SCAN+rVV10_phase": "Of the 114 bonds that its middle has as cut, it has broken 0, and it has made 0 new. As vectors they lie 0.02 Å from the crystal's. The coordination there is 5.8. So it keeps its phase. It is only metastable, as another film that was found lies 3.00 eV a cell (94 meV per cation) lower in r²SCAN+rVV10, at the same lattice. Of the 114 bonds that that one's middle has as cut, it has broken 0, and it has made 18 new. As vectors they lie 0.54 Å from the crystal's. The coordination there is 6.7. So it has left its phase, as it was cut. Of the compound's crystals that we calculated, each turned and strained to fit, the nearest to its middle is monoclinic (P2₁/c), with the atoms a root-mean-square 0.04 Å off, and the next is polar orthorhombic (Pca2₁), at 0.43 Å.", "energies": {"about": "The film's energy over that of its crystal, for the area of its two faces, so it's their mean.", "surface_energy_J_per_m2": {"r²SCAN+rVV10": 1.615, "r²SCAN": 1.401, "PBEsol": 1.301, "LDA": 1.508, "one-shot HSE06": 1.285, "spread_as_percent_of_the_main_value": 20}, "the_compound's_usual_phase": "monoclinic (P2₁/c)", "the_film's_energy_over_that_phase's_crystal_meV_per_cation": {"r²SCAN+rVV10": 436.6, "r²SCAN": 371.7, "PBEsol": 391.7, "LDA": 478.8, "one-shot HSE06": 324.5}, "its_own_crystal's_part_of_that_meV_per_cation": {"r²SCAN+rVV10": 131.9, "r²SCAN": 107.4, "PBEsol": 146.2, "LDA": 194.4, "one-shot HSE06": 82.2}}, "r²SCAN+rVV10_stress": {"about": "The film's stress beyond its crystal's, as the mean of its two faces. It's positive where a face would shrink, and x is along the cell's first axis.", "surface_stress_N_per_m": {"xx": 1.91, "yy": 1.71, "xy": -0.53}}, "levels_eV": {"the_top's_vacuum_over_the_bottom's": {"r²SCAN+rVV10": 0.25, "r²SCAN": 0.25, "PBEsol": 0.23, "LDA": 0.23}, "about_the_edges": "Against the vacuum beside each face. The film's own edges are its last filled and first empty levels, wherever in the film they lie. The crystal's edges are those of the bulk, placed by the mean potential at the middle layers' cations, so they leave out surface states and confinement.", "the_film's_own_edges": {"r²SCAN+rVV10": {"top": {"ionisation_energy": 7.03, "electron_affinity": 2.88}, "bottom": {"ionisation_energy": 6.78, "electron_affinity": 2.63}, "gap": 4.15}, "one-shot HSE06": {"top": {"ionisation_energy": 7.78, "electron_affinity": 2.42}, "bottom": {"ionisation_energy": 7.53, "electron_affinity": 2.17}, "gap": 5.36}}, "the_crystal's_edges": {"r²SCAN+rVV10": {"top": {"ionisation_energy": 7.87, "electron_affinity": 2.69}, "bottom": {"ionisation_energy": 7.62, "electron_affinity": 2.44}, "gap": 5.18}, "one-shot HSE06": {"top": {"ionisation_energy": 8.62, "electron_affinity": 2.23}, "bottom": {"ionisation_energy": 8.37, "electron_affinity": 1.98}, "gap": 6.39}}}, "r²SCAN+rVV10_structure": {"about": "Coordinations are Hoppe's effective ones, with their weighted bond lengths. An anion's charge is Bader's, with its hydrogens'. A face's anions are those down to 1.2 Å under its outer layer of cations.", "space_group_within_0.05_A": "P1", "its_cut_leaves_two_like_faces": true, "the_crystal": {"coordination": 5.8, "bond_A": 2.089, "bader_charge_e": 2.68, "anions": ["8 O on 3 cations at 2.10 Å, -1.34 e"]}, "layers_of_cations_from_the_top": {"coordination": [4.9, 5.8, 5.8, 5.8, 5.8, 5.8, 5.8, 4.9], "bond_A": [2.052, 2.088, 2.088, 2.089, 2.09, 2.088, 2.088, 2.057], "bader_charge_e": [2.62, 2.68, 2.68, 2.68, 2.68, 2.68, 2.68, 2.62]}, "spacings_between_them_A": [3.034, 3.047, 3.038, 3.039, 3.04, 3.039, 3.031], "their_changes_from_the_crystal's_percent": [-0.1, 0.4, 0.1, 0.1, 0.1, 0.1, -0.2], "each_face's_anions_and_any_foreign_ones_inside": {"top": ["3 O on 2 cations at 1.98 Å, -1.26 e", "4 O on 3 cations at 2.13 Å, -1.36 e"], "bottom": ["3 O on 2 cations at 1.99 Å, -1.27 e", "4 O on 3 cations at 2.13 Å, -1.35 e"]}, "cell_A": [[7.185, 0.0, 0.0], [-3.409, 6.73, 0.0], [0.0, 0.0, 37.5]], "fractional_positions": {"O": "0.4631 0.2255 0.8139; 0.0824 0.2518 0.8067; 0.9174 0.5620 0.8039; 0.4973 0.6254 0.7910; 0.3107 0.8504 0.7839; 0.8880 0.9055 0.7636; 0.7257 0.2150 0.7591; 0.3460 0.2533 0.7484; 0.1269 0.5072 0.7343; 0.7418 0.5350 0.7275; 0.5639 0.8451 0.7222; 0.1585 0.9013 0.7056; 0.9729 0.1354 0.6982; 0.5530 0.1908 0.6815; 0.3862 0.5007 0.6773; 0.9989 0.5290 0.6689; 0.7859 0.7912 0.6541; 0.4001 0.8166 0.6452; 0.2328 0.1305 0.6402; 0.8177 0.1840 0.6243; 0.6366 0.4177 0.6164; 0.2163 0.4745 0.6007; 0.0477 0.7824 0.5968; 0.6636 0.8130 0.5878; 0.4490 0.0733 0.5721; 0.0627 0.1000 0.5647; 0.8946 0.4139 0.5594; 0.4792 0.4678 0.5436; 0.2971 0.7011 0.5357; 0.8761 0.7572 0.5197; 0.7103 0.0670 0.5157; 0.3239 0.0967 0.5068; 0.1106 0.3569 0.4911; 0.7237 0.3836 0.4835; 0.5554 0.6975 0.4784; 0.1401 0.7512 0.4625; 0.9579 0.9844 0.4546; 0.5369 0.0410 0.4387; 0.3715 0.3507 0.4344; 0.9850 0.3802 0.4259; 0.7707 0.6403 0.4101; 0.3859 0.6680 0.4023; 0.2150 0.9798 0.3974; 0.8004 0.0344 0.3817; 0.6192 0.2680 0.3737; 0.1985 0.3235 0.3581; 0.0334 0.6335 0.3538; 0.6483 0.6633 0.3438; 0.4328 0.9234 0.3291; 0.0451 0.9479 0.3217; 0.8806 0.2658 0.3166; 0.4660 0.3193 0.3005; 0.2812 0.5516 0.2921; 0.8657 0.6094 0.2750; 0.6892 0.9168 0.2715; 0.3041 0.9507 0.2646; 0.0876 0.2001 0.2501; 0.7014 0.2365 0.2405; 0.5450 0.5523 0.2340; 0.1283 0.6090 0.2170; 0.9399 0.8297 0.2059; 0.5092 0.8981 0.1942; 0.3457 0.2049 0.1927; 0.9637 0.2414 0.1861", "Zr": "0.1957 0.0695 0.7884; 0.1574 0.5220 0.7879; 0.8414 0.8117 0.7087; 0.8288 0.3118 0.7083; 0.4986 0.5959 0.6259; 0.4966 0.0960 0.6259; 0.1570 0.8786 0.5451; 0.1570 0.3779 0.5449; 0.8182 0.1618 0.4641; 0.8185 0.6622 0.4640; 0.4780 0.9466 0.3830; 0.4821 0.4483 0.3825; 0.1458 0.2279 0.3030; 0.1465 0.7308 0.3029; 0.8156 0.5214 0.2231; 0.7880 0.0100 0.2160", "Hf": "0.6387 0.4415 0.7817; 0.6142 0.9230 0.7733; 0.2879 0.2187 0.6956; 0.2820 0.7115 0.6950; 0.9499 0.9989 0.6157; 0.9523 0.4998 0.6151; 0.6127 0.2845 0.5343; 0.6124 0.7843 0.5342; 0.2738 0.0690 0.4532; 0.2741 0.5677 0.4531; 0.9342 0.3504 0.3724; 0.9327 0.8508 0.3723; 0.6025 0.1349 0.2907; 0.5951 0.6376 0.2893; 0.2374 0.3869 0.2118; 0.2683 0.9337 0.2118"}}, "notes_on_the_results": {"doubts": ["A triplet of the film was tried, and didn't converge.", "Any faces with which it leaves its phase are passed over, so its faces needn't be those that it has at other thicknesses.", "No barrier towards the lower film was calculated, so this one may only rest on a shoulder on the way there."]}, "run_times": ["a crystal's r²SCAN+rVV10 relaxation in VASP, with steps from PET-MAD, 5 runs (12 to 24 atoms): 246 to 776 s each on 16 vCPUs (AMD EPYC, Intel Xeon).", "a search of the faces with the learned potential PET-MAD, 2 runs (96 atoms): 310 to 454 s each on 16 vCPUs (Intel Xeon).", "a film's r²SCAN+rVV10 relaxation in VASP, with steps from PET-MAD, 17 runs (96 atoms): 668 to 2,670 s each on 32 vCPUs (AMD EPYC, Intel Xeon).", "relaxations with the learned potential PET-MAD, 2 runs (96 atoms): 58 to 167 s each on 8 vCPUs (Intel Xeon).", "a film's single points in VASP, in r²SCAN+rVV10, r²SCAN, PBEsol and the LDA, with Bader's charges by critic2 (96 atoms): 1,598 s on 32 vCPUs (Intel Xeon).", "a film's single point in VASP, as a triplet, with no result: 16,474 s on 32 vCPUs (Intel Xeon).", "a film's one-shot HSE06 single point in VASP, after one in r²SCAN+rVV10 (96 atoms): 2,728 s on 32 vCPUs (AMD EPYC).", "a crystal's single points in VASP, in r²SCAN+rVV10, r²SCAN, PBEsol and the LDA, with Bader's charges by critic2 (12 atoms): 237 s on 8 vCPUs (AMD EPYC).", "a crystal's one-shot HSE06 single point in VASP, after one in r²SCAN+rVV10, 3 runs (12 atoms): 189 to 350 s each on 8 vCPUs (AMD EPYC).", "a crystal's single points in VASP, in r²SCAN+rVV10, r²SCAN, PBEsol and the LDA, with Bader's charges by critic2, 2 runs (12 atoms): 199 to 322 s each on 16 vCPUs (AMD EPYC, Intel Xeon)."]}